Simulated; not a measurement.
{"formula": "Sb2Se3", "space_group": "P2_1/c", "property": "electric field gradients and quadrupole couplings", "method": {"name": "r²SCAN+rVV10", "program": "dft", "known_error": "In our tests on 74 crystals, 83 quadrupole couplings of various elements lay typically 10% from the measured ones, and within 25% four times in five, though small ones can be far off."}, "notes": ["The gradients are for atoms at rest. Vzz is the tensor's principal value of largest size. A coupling is the size of eQVzz/h, for the isotope's tabulated quadrupole moment Q (Stone, IAEA, INDC(NDS)-0833, 2021). A site's number counts its element's sites in the structure's order.", "Spin–orbit coupling is left out, which can move the gradients at and beside Sb. In our tests it moved some heavy elements' by next to nothing, and Bi's in Bi₂Se₃ by over half.", "The remaining notes are on the crystal's structure and ground state.", "Without spin–orbit coupling, a narrow gap in r²SCAN+rVV10 of a compound of Sb, Te, Hg or Tl can be too wide as well as too narrow."], "caution": "The crystal's structure or ground state is in some doubt; see the notes after the results.", "structure": {"cell": {"a": 4.282, "b": 10.232, "c": 13.724, "beta": 107.64}, "sites": [["Sb", "4e", 0.0932, 0.1746, 0.4886], ["Sb", "4e", 0.3639, 0.1816, 0.76], ["Se", "4e", 0.0968, 0.606, 0.6015], ["Se", "4e", 0.3455, 0.0909, 0.345], ["Se", "4e", 0.4089, 0.7021, 0.3798]], "relaxed_in": "r²SCAN+rVV10", "starting_structure": "a calculated one from the Open Quantum Materials Database"}, "values": {"sites": {"Sb1": {"Vzz_1e21_V_per_m2": -21.8, "asymmetry": 0.14, "Vzz_axis": "at 38° to its shortest bond (to Se)", "isotope": "121Sb", "quadrupole_coupling_size_MHz": 286, "highest_NQR_line_MHz": 85.5}, "Sb2": {"Vzz_1e21_V_per_m2": -18.2, "asymmetry": 0.27, "Vzz_axis": "at 53° to its shortest bond (to Se)", "isotope": "121Sb", "quadrupole_coupling_size_MHz": 239, "highest_NQR_line_MHz": 70.8}, "Se1": {"Vzz_1e21_V_per_m2": -29.4, "asymmetry": 0.57}, "Se2": {"Vzz_1e21_V_per_m2": -28.9, "asymmetry": 0.43}, "Se3": {"Vzz_1e21_V_per_m2": -27.9, "asymmetry": 0.25}}}, "ground_state": {"method": "r²SCAN+rVV10", "program": "dft", "energy_above_hull_meV_per_atom": 25, "magnetic_order": "none"}, "notes_on_the_results": {"notes": ["By Löwdin's projections, Sb1's p orbital along the axis of Vzz holds 1.01 electrons, and the two across it 0.80 each on average; Sb2's p orbital along the axis of Vzz holds 0.98 electrons, and the two across it 0.78 each on average. These counts move charge from anions to cations, so they compare only between sites with like neighbours, and to about 0.03 electron. In our tests such counts followed large changes of a gradient, but not always those of about 10%.", "The remaining notes are on the crystal's structure and ground state.", "The crystal lies 25 meV per atom above another structure of this formula, a measured one (COD 1537807) in space group Pnma, whose strongest bonds, judged by their lengths, form chains."]}, "run_times": {"this_property": ["r²SCAN+rVV10 single point with electric field gradients (20 atoms, 72 k-points): 14 s on 16 vCPUs (AMD EPYC).", "r²SCAN+rVV10 single point (20 atoms, 72 k-points): 29 s on 16 vCPUs (AMD EPYC).", "Together these used 11 vCPU-minutes."]}}